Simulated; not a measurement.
{"formula": "Ba5Cu2Ga", "space_group": "I4/mcm", "property": "relaxed structure and formation energy", "method": {"name": "r²SCAN", "program": "dft", "known_error": "On alloys and other crystals with few anions or none in our tests, it missed measured formation enthalpies by 0.05 eV per atom and volumes by 1.5% on average. Its competing phases and elements may have used any of our builds. Put on one zero, their energies agreed within 0.13 meV per atom in nine of ten, but about one magnetic run in fifty ended in another state."}, "notes": ["A learned potential took the relaxation's first steps, and DFT finished it. No distortion of lower symmetry was looked for, except any that an order of spins or orbitals brings, so the crystal may be unstable against one.", "The hull is built from a list of measured and predicted phases of these elements, in the same method. Most of those were relaxed by a learned potential and then loosely by DFT, which in a few left the potential's cell as it was.", "In our tests the cohesive energies of 22 transition metals missed by 0.4 eV per atom on average, and a compound carries its elements' errors in proportion.", "The states at the Fermi level are averaged over about 0.1 eV.", "A label such as Ba1 counts that element's sites, in the structure's order.", "The formation energy is relative to bcc Ba, fcc Cu and α-Ga.", "Our list of phases has no other structure of this formula, so none was compared."], "caution": "Some of these results are doubtful; see the notes after them.", "values": {"formation_energy_eV_per_atom": -0.087, "energy_above_hull_meV_per_atom": 58, "cohesive_energy_eV_per_atom": 2.69, "band_gap_eV": 0.0, "states_at_fermi_level_per_eV_per_atom": 0.81, "unenhanced_sommerfeld_coefficient_mJ_per_K2_per_mol_of_atoms": 1.91, "density_g_per_cm3": 4.79, "volume_Å3_per_atom": 38.25, "magnetic_order": "ferromagnetic", "kind_of_order_is_decided_in_this_method": false, "net_moment_μB_per_formula_unit": 0.1, "dimensions_of_bonding": 3, "is_polar": false, "nearest_neighbours_Å": {"Cu–Cu": 2.41, "Ba–Cu": 3.44, "Ba–Ga": 3.62}, "neighbours": {"Ba1": "4 Cu at 3.56 Å, 8 Ba at 3.95 Å and 2 Ga at 4.12 Å", "Ba2": "3 Cu (2 at 3.44 and 1 at 3.58 Å), 2 Ga at 3.62 Å and 8 Ba at 3.91 to 4.48 Å", "Cu": "1 Cu at 2.41 Å and 8 Ba (4 at 3.44, 2 at 3.56 and 2 at 3.58 Å)", "Ga": "10 Ba (8 at 3.62 and 2 at 4.12 Å)"}, "energy_above_that_mixture_meV_per_atom": 58}, "structure": {"cell": {"a": 8.62, "c": 16.473}, "sites": [["Ba", "4c", 0, 0, 0], ["Ba", "16l", 0.18, 0.68, 0.1431], ["Cu", "8h", 0.4013, 0.9013, 0], ["Ga", "4a", 0, 0, 0.25]], "relaxed_in": "r²SCAN", "before_relaxation": {"source": "a guess, made by putting other elements into a known structure and scaling its cell", "space_group": "I4/mcm", "cell": {"a": 8.746, "c": 16.349}, "sites": [["Ba", "4c", 0, 0, 0], ["Ba", "16l", 0.1711, 0.6711, 0.1403], ["Cu", "8h", 0.3936, 0.8936, 0], ["Ga", "4a", 0, 0, 0.25]]}}, "notes_on_the_results": {"notes": ["The magnetic order is undecided, since no order with opposed spins was tried. DFT often gives a metal weak moments that the real one lacks, so this one's may not be real."]}, "run_times": {"relaxation_and_ground_state": ["The learned potential PET-MAD, first guess at the structure, which DFT may not use (16 atoms): 13 s on 4 vCPUs (AMD EPYC).", "r²SCAN single point, 2 runs (16 atoms): 33 s (75 k-points, light settings) and 36 s (16 k-points, spin-polarised) on 4 vCPUs (Intel Xeon).", "r²SCAN single point, 2 runs (16 atoms, 75 k-points, spin-polarised, light settings): 15 to 23 s each on 16 vCPUs (Intel Xeon).", "r²SCAN relaxation, 3 runs (16 atoms): from 22 s (147 k-points, 4 steps) to 60 s (75 k-points, spin-polarised, 6 steps) on 16 vCPUs (Intel Xeon), summing to 2.0 min.", "r²SCAN single point with band energies (16 atoms, 147 k-points, bands at 61 k-points, spin-polarised): 74 s on 16 vCPUs (Intel Xeon).", "Together these used 68 vCPU-minutes."]}}